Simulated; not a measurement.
{"formula": "Ti3Ni12Sn", "space_group": "P4/mmm", "property": "plasma frequency and Fermi velocity", "method": {"name": "r²SCAN", "program": "The DFT code and BoltzTraP2 26.3.1", "known_error": "In our tests on 28 metals, its plasma frequencies missed the measured ones by 13% in the median and were mostly too high, most of all in the magnets Fe and FeSn, at 1.7 and 2.6 times the measured."}, "notes": ["BoltzTraP2 interpolated the bands from 735 irreducible k-points. The sums over the Fermi surface are at 300 K, without spin–orbit coupling. The plasma frequency is Drude's, unscreened. All electrons are taken to have one mean free path λ, which isn't calculated. Correlations that make electrons heavier are left out."], "structure": {"cell": {"a": 3.604, "c": 14.374}, "sites": [["Ti", "1a", 0, 0, 0], ["Ti", "2g", 0, 0, 0.2464], ["Ni", "1c", 0.5, 0.5, 0], ["Ni", "1d", 0.5, 0.5, 0.5], ["Ni", "2h", 0.5, 0.5, 0.2461], ["Ni", "4i", 0, 0.5, 0.1226], ["Ni", "4i", 0, 0.5, 0.3673], ["Sn", "1b", 0, 0, 0.5]], "relaxed_in": "r²SCAN", "starting_structure": "a calculated one from the Alexandria database"}, "values": {"plasma_frequency_eV": 2.09, "rms_fermi_velocity_1e5_m_per_s": 4.24, "resistivity_times_mean_free_path_1e-16_ohm_m2": 50.2, "lowest_plasma_frequency_eV": 1.59, "highest_plasma_frequency_eV": 2.3, "resistivity_times_mean_free_path_along_best_axis_1e-16_ohm_m2": 39.2, "resistivity_times_mean_free_path_along_worst_axis_1e-16_ohm_m2": 116}, "ground_state": {"method": "r²SCAN", "program": "dft", "energy_above_hull_meV_per_atom": 5, "magnetic_order": "none"}, "notes_on_the_results": {"notes": ["The plasma frequency is 2.30 eV in the ab plane and 1.59 along c, with a root mean square of 2.09. On their own k-mesh, these sums have 0.11 states per eV and atom at the Fermi level.", "The resistivity times λ is 39.2 × 10⁻¹⁶ Ω m² in the ab plane and 116 along c, with a harmonic mean of 50.2."]}, "run_times": {"this_property": ["r²SCAN single point with band energies, 8 runs (16 atoms, 256 k-points): from 13 s (bands at 56 k-points) to 31 s (bands at 320 k-points) on 16 vCPUs, summing to 2.8 min.", "BoltzTraP2, band interpolation and Boltzmann transport, 4 runs (16 atoms, 12 bands): from 2 s (56 irreducible k-points) to 7 s (735 irreducible k-points) on 4 vCPUs (Intel Xeon), summing to 16 s.", "Together these used 46 vCPU-minutes."]}}